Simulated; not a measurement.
{"formula": "ZrGeTe", "space_group": "P4/nmm", "property": "Bader charges", "method": {"name": "r²SCAN, with Bader's analysis of the density", "program": "our DFT code", "known_error": "In our tests on over 100 crystals, our DFT code's and VASP's mean charges of an element differed by 0.01 e in the median, and by about 0.3 e at most, in perchlorates, where our DFT code's match a calculation with all the electrons."}, "notes": ["A Bader charge is not an oxidation state: in a salt it's usually smaller, and in an alloy it also counts how the atoms share the space.", "Our own script averages the atoms' charges, and gives any maximum of the density on a bond between two like atoms of a non-metal or metalloid to those atoms.", "Electrons between the atoms, as in an electride, count as an atom's unless the density has a maximum there.", "The values leave out spin–orbit coupling."], "caution": "The crystal's structure or ground state is in some doubt; see the notes after the results.", "values": {"mean_charges_e": {"Zr": 1.62, "Ge": -0.65, "Te": -0.96}, "mean_basin_volumes_Å3": {"Zr": 15.0, "Ge": 20.2, "Te": 36.3}}, "structure": {"origin_choice": 2, "cell": {"a": 3.764, "c": 10.111}, "sites": [["Zr", "2c", 0.25, 0.25, 0.2137], ["Ge", "2a", 0.75, 0.25, 0], ["Te", "2c", 0.25, 0.25, 0.6562]], "relaxed_in": "r²SCAN", "starting_structure": "a measured one from the Crystallography Open Database"}, "ground_state": {"method": "r²SCAN", "program": "our DFT code", "energy_above_hull_meV_per_atom": 0, "magnetic_order": "none"}, "notes_on_the_results": {"notes": ["The remaining notes are on the crystal's structure and ground state.", "The crystal's relaxation moved far from the starting structure.", "Its volume ends 11% larger and its cell's c ends 18% longer than in the measured structure from which it began, which is beyond the usual error."]}, "run_times": {"this_property": ["Our DFT code, r²SCAN single point with Bader charges (6 atoms, 588 k-points): 9 s on 4 vCPUs (AMD EPYC)."]}}